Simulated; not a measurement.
{"formula": "Sc3AsTe3", "space_group": "P2_1/m", "property": "Seebeck coefficient against doping and temperature", "of": {"carriers": "electrons"}, "method": {"name": "Boltzmann equation at a constant relaxation time, on r²SCAN's bands with spin–orbit coupling and without rVV10", "program": "The DFT code and BoltzTraP2 26.3.1", "known_error": "In our tests on six undoped semimetals at 300 K, it had the wrong sign in four, and missed the measured coefficients by 9 to 177 μV/K. In later tests with the DFT code on ScAs and WSi₂, whose bands overlap by over 1 eV, it had the right signs, and missed their small coefficients by up to 7 μV/K. Our only test on a doped crystal whose bands overlap by over 0.1 eV in r²SCAN was Cu₃SbSe₄, which is really a semiconductor, and there it missed measured coefficients by up to 340 μV/K."}, "notes": ["BoltzTraP2 interpolated the bands from 779 k-points that symmetry leaves distinct, and misses further points near the edges by about 6 meV.", "Each mass is that of one parabolic band with as many electrons and the same conductivity or Seebeck coefficient. Those are of the electrons alone, and count the undoped crystal's own among them.", "The values without an axis are for grains of all orientations side by side. In so low a symmetry the axes are the conductivity's principal ones, which are found anew at each doping and temperature.", "While one sign of carrier conducts, the coefficient depends on how the relaxation time changes with energy, and not on its length. The second set of values has scattering in proportion to the density of states, which in doped crystals missed measurements by more, nearly always falling short, and sometimes had the wrong sign. Among undoped semimetals it had the measured sign in CoSi, NbP, NbAs, TaAs and ScAs, but on r²SCAN's bands not in Fe₂VAl.", "Doping only moves the Fermi level in the static crystal's bands, which is crude at 10²¹ per cm³. Phonon drag and polarons are left out, and whether the crystal can be so doped or so heated isn't calculated."], "caution": "Some of these results are doubtful; see the notes after them.", "values": {"net_doping_per_cm3": [1e+18, 1e+19, 1e+20, 1e+21], "seebeck_coefficient_microvolt_per_K": {"300 K": [-7, -8, -15, -13], "600 K": [-16, -17, -22, -33], "900 K": [-22, -23, -27, -46]}, "seebeck_coefficient_with_scattering_by_density_of_states_microvolt_per_K": {"300 K": [-12, -12, -13, 2], "600 K": [-20, -20, -21, -6], "900 K": [-20, -20, -21, -11]}, "seebeck_coefficient_by_axis_microvolt_per_K": {"best conducting": {"300 K": [-9, -10, -19, -11], "600 K": [-11, -12, -20, -31], "900 K": [-11, -12, -18, -44]}, "second": {"300 K": [-5, -5, -12, -10], "600 K": [-18, -19, -24, -26], "900 K": [-25, -26, -29, -35]}, "third": {"300 K": [-8, -8, -10, -23], "600 K": [-22, -22, -24, -45], "900 K": [-40, -40, -43, -61]}}, "conductivity_over_relaxation_time_1e18_per_ohm_m_s": {"300 K": [37, 37, 38, 63], "600 K": [41, 41, 42, 63], "900 K": [45, 46, 46, 63]}, "conductivity_over_relaxation_time_by_axis_1e18_per_ohm_m_s": {"best conducting": {"300 K": [47, 47, 48, 83], "600 K": [54, 54, 56, 83], "900 K": [62, 62, 63, 84]}, "second": {"300 K": [36, 36, 36, 62], "600 K": [40, 40, 41, 60], "900 K": [43, 43, 44, 59]}, "third": {"300 K": [28, 29, 29, 43], "600 K": [30, 30, 31, 45], "900 K": [31, 31, 32, 47]}}, "undoped_seebeck_coefficient_microvolt_per_K": {"300 K": -7, "600 K": -16, "900 K": -22}, "undoped_seebeck_coefficient_with_scattering_by_density_of_states_microvolt_per_K": {"300 K": -12, "600 K": -20, "900 K": -20}, "undoped_seebeck_coefficient_by_axis_microvolt_per_K": {"best conducting": {"300 K": -9, "600 K": -11, "900 K": -11}, "second": {"300 K": -5, "600 K": -18, "900 K": -25}, "third": {"300 K": -8, "600 K": -22, "900 K": -40}}, "undoped_conductivity_over_relaxation_time_1e18_per_ohm_m_s": {"300 K": 37, "600 K": 41, "900 K": 45}, "undoped_conductivity_over_relaxation_time_by_axis_1e18_per_ohm_m_s": {"best conducting": {"300 K": 47, "600 K": 54, "900 K": 62}, "second": {"300 K": 36, "600 K": 40, "900 K": 43}, "third": {"300 K": 28, "600 K": 30, "900 K": 31}}, "undoped_carriers_of_each_sign_per_cm3": {"300 K": 1.9e+20, "600 K": 2.5e+20, "900 K": 3.4e+20}, "fermi_level_above_the_conduction_band_bottom_eV": {"300 K": [0.18, 0.18, 0.2, 0.38], "600 K": [0.18, 0.18, 0.2, 0.37], "900 K": [0.18, 0.18, 0.2, 0.36]}, "conductivity_mass_in_electron_masses": {"300 K": [0.33, 0.33, 0.33, 0.48], "600 K": [0.35, 0.35, 0.36, 0.49], "900 K": [0.4, 0.4, 0.41, 0.53]}, "seebeck_mass_in_electron_masses": {"300 K": [0.99, 1.0, 1.1, 0.64], "600 K": [0.94, 0.94, 0.95, 0.8], "900 K": [0.91, 0.91, 0.9, 0.86]}, "highest_power_factor_over_relaxation_time_1e10_W_per_m_K2_s": {"300 K": 3.5, "600 K": 6.7, "900 K": 13}, "doping_at_that_power_factor_per_cm3": {"300 K": 4e+20, "600 K": 1e+21, "900 K": 1e+21}, "seebeck_coefficient_at_that_power_factor_microvolt_per_K": {"300 K": -28, "600 K": -33, "900 K": -46}, "overlap_of_these_bands_eV": 0.43}, "structure": {"cell": {"a": 8.151, "b": 4.015, "c": 11.389, "beta": 89.94}, "sites": [["Sc", "2e", 0.1092, 0.25, 0.1213], ["Sc", "2e", 0.1294, 0.25, 0.6298], ["Sc", "2e", 0.6458, 0.25, 0.1307], ["As", "2e", 0.1215, 0.25, 0.8785], ["Te", "2e", 0.1302, 0.25, 0.372], ["Te", "2e", 0.6208, 0.25, 0.3744], ["Te", "2e", 0.6254, 0.25, 0.8739]], "relaxed_in": "r²SCAN+rVV10", "starting_structure": "a calculated one from the Alexandria database"}, "ground_state": {"method": "r²SCAN+rVV10", "program": "dft", "energy_above_hull_meV_per_atom": 48, "magnetic_order": "none"}, "notes_on_the_results": {"notes": ["The undoped crystal's own electrons and holes change the coefficient by 10 μV/K or more up to 10²⁰ per cm³ at 300 K, up to 10²¹ at 600 K and up to 10²¹ at 900 K, and the second set's often at heavier doping and lower temperature too. Those values hang on the overlap, and on giving electrons and holes the same relaxation time. r²SCAN can close a real gap.", "The bands have an overlap of 0.43 eV, against an overlap of 0.48 eV without spin–orbit coupling. A narrow gap or an overlap can change much with the method, and these results with it.", "Within 0.3 eV of their bottom, the conduction bands have minima at a point near k = (0, 0.06, 0.5) (2 valleys) and at the zone-boundary point k = (0, 0.5, 0) (one valley, shared by 2 bands, 0.16 eV higher). Here k is in the reciprocal axes of the conventional cell. Valleys with a barrier of under 15 meV between them count as one.", "If the real crystal has a gap, even HSE06 may leave it too narrow or closed, since the structure was relaxed without one, which can move the bonds that set it.", "The undoped values hang on the overlap, and the coefficient above all on the assumption that electrons and holes have the same relaxation time.", "The highest power factor is sought among the dopings of 10¹⁷ to 10²¹ per cm³ that give the coefficient the carriers' own sign, and leave the Fermi level within 0.5 eV of the overlap. At 600 and 900 K it is still rising at one of those limits. At 300, 600 and 900 K its coefficient is under 100 μV/K in size, so the carriers' own conduction of heat would leave a poor thermoelectric."]}, "run_times": {"this_property": ["r²SCAN single point (14 atoms, 24 k-points): 6 s on 4 vCPUs (Intel Xeon 6975P-C).", "r²SCAN single point (14 atoms, 216 k-points): 18 s on 16 vCPUs (AMD EPYC).", "r²SCAN single point with band energies, 2 runs (14 atoms, 120 k-points): 12 s (bands at 10 k-points) and 19 s (bands at 154 k-points) on 16 vCPUs (AMD EPYC).", "r²SCAN+SOC single point with band energies, 7 runs (14 atoms, 144 k-points): from 51 s (bands at 39 k-points) to 1.9 min (bands at 134 k-points) on 16 vCPUs (AMD EPYC), summing to 11 min.", "BoltzTraP2, band interpolation and Boltzmann transport (14 atoms, 15 bands, 779 irreducible k-points): 24 s on 4 vCPUs (AMD EPYC).", "BoltzTraP2, band interpolation and search for valleys (14 atoms, 15 bands, 779 irreducible k-points): 18 s on 4 vCPUs (AMD EPYC).", "Together these used 3.1 vCPU-hours."]}}